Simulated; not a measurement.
{"formula": "K2VBr6", "space_group": "C2/m", "property": "refractive index and optical absorption", "method": {"name": "r²SCAN+U+rVV10 by independent particles, moved to HSE06's gap, without excitons, local fields, phonons or spin–orbit coupling", "program": "dft", "known_error": "We have no test on magnets, and in our tests on 54 other crystals with direct gaps over 1.2 eV, it missed the refractive index measured below the gap by 3% on average."}, "notes": ["In a magnet one shift for all transitions is crude, and those within an ion's own shell, which colour many such crystals, are missing.", "HSE06 can hold up moments and open a false gap in a compound that is really a metal, as many with one d electron or a mixed valence are.", "The onsets share the error of HSE06's gap. In our tests on 44 magnetic insulators of 3d metals, HSE06 missed the measured gap, mostly an edge of absorption, by 0.7 eV on average, and was usually too wide.", "The remaining notes are on the crystal's structure and ground state.", "In our tests on five chlorides and bromides, the gap in r²SCAN with a U was up to 1.5 eV too narrow.", "r²SCAN+U+rVV10 can choose the wrong magnetic order, or give one to a crystal that really has none.", "A U can give moments to a compound with one d electron that really has none, as it does the metal SrVO₃, and VO₂, whose ions really pair.", "With a U, an order of the d orbitals can distort a crystal far more than it really does."], "caution": "The crystal's structure or ground state is in some doubt; see the notes after the results.", "values": {"refractive_index_at_long_wavelengths": 2.2, "electronic_permittivity": 4.82, "refractive_index_at_589_nm": 2.34, "refractive_index_at_589_nm_by_polarisation": {"at 5° from c": 1.87, "nearly perpendicular to the bc plane": 2.59, "along b": 2.59}, "birefringence_at_long_wavelengths": 0.236, "birefringence_at_589_nm": 0.728, "abbe_number": null, "onset_of_direct_absorption_at_1_per_μm_eV": 1.67, "onset_above_band_gap_eV": 0.07, "onset_of_direct_absorption_at_10_per_μm_eV": 1.85, "direct_absorption_at_589_nm_per_μm": 19, "efficiency_of_an_ideal_solar_cell_0.5_μm_thick_by_direct_absorption_percent": 27.8}, "structure": {"cell": {"a": 9.846, "b": 10.851, "c": 6.974, "beta": 134.63}, "sites": [["K", "4h", 0, 0.2495, 0.5], ["V", "2a", 0, 0, 0], ["Br", "4g", 0, 0.2325, 0], ["Br", "4i", 0.1994, 0, 0.9061], ["Br", "4i", 0.2913, 0, 0.4875]], "relaxed_in": "r²SCAN+U+rVV10 (U = 1 eV on V)", "starting_structure": "a calculated one, made by putting other elements into a structure from the Materials Project or the Crystallography Open Database and relaxing it with the learned potential PET-OMat"}, "ground_state": {"method": "r²SCAN+U+rVV10", "program": "dft", "energy_above_hull_meV_per_atom": 3, "magnetic_order": "ferromagnetic", "kind_of_order_is_decided_in_this_method": false}, "notes_on_the_results": {"notes": ["Every transition is moved up by 0.83 eV, which makes the least direct gap 1.67 eV, as in HSE06. The band gap in HSE06 is 1.61 eV, and without phonons nothing is absorbed between the two.", "The transition across r²SCAN+U+rVV10's least direct gap, at Γ, is forbidden or nearly so: its Kane energy 2|p|²/m is under 0.01 eV. The first transition at that point whose mean Kane energy is 1 eV or more lies 1.10 eV higher.", "Some polarisation reaches 1 per μm at 1.67 eV, and at 1.88 eV all of them do, a spread of 0.20 eV. The first polarisation lies at 11° from c and the last along b, 90° apart.", "Up to 9 eV, the mean ε₂, smoothed by 0.1 eV, has 6 peaks, of which the lowest in energy and the most prominent are 3.9 at 2.0 eV, 2.8 at 3.1 eV, 4.1 at 4.5 eV and 2.6 at 6.4 eV.", "Light of 589 nm lies above the direct gap, so the index there is the real part of a complex one, which we haven't tested and which can change fast with the wavelength. The mean index doesn't rise from 656 nm to 486, where it is 2.77 and 1.94, so it has no Abbe number.", "Sunlight (AM1.5G) offers 25.2 mA/cm² above the band gap of 1.61 eV, of which a film 500 nm thick on a mirror, with no reflection at its front, absorbs 23.1 by direct transitions. With only the radiative loss of a perfect absorber with that gap, a film's efficiency would be 27.8%.", "The remaining notes are on the crystal's structure and ground state.", "The magnetic order is undecided, since the lowest states are too close to rank with confidence.", "The gap depends on the order: in r²SCAN+U+rVV10 and on the same k-points, another state, with opposed spins and no net moment, has a gap that is 0.22 eV wider."]}, "run_times": {"this_property": ["HSE06 single point with band energies (9 atoms, 3×3×3 k-mesh, bands at 9 k-points, spin-polarised): 48 s on 16 vCPUs (Intel Xeon).", "r²SCAN+U+rVV10 single point with independent-particle optics (9 atoms, 180 k-points, 90 bands, k·p interpolation between the k-points, spin-polarised): 25 s on 16 vCPUs (AMD EPYC).", "r²SCAN+U+rVV10 single point with independent-particle optics (9 atoms, 180 k-points, 1 k-point for the optics, 20 empty bands, spin-polarised): 28 s on 16 vCPUs (AMD EPYC).", "Together these used 27 vCPU-minutes."]}}